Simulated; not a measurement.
{"formula": "HfZrN2", "space_group": "R-3m", "property": "band gap", "method": {"name": "HSE06, without phonons or spin–orbit coupling", "program": "dft", "known_error": "In our tests HSE06 closed several narrow gaps, of up to 0.3 eV, and an optical one of 0.75 eV. A zero can also be false where the real crystal has a lower symmetry."}, "notes": ["The calculation keeps the crystal's symmetry, so it could miss a gap that needs orbitals or charges to order, or atoms to pair."], "structure": {"cell": {"a": 3.216, "c": 15.854}, "sites": [["Hf", "3a", 0, 0, 0], ["Zr", "3b", 0, 0, 0.5], ["N", "6c", 0, 0, 0.2538]], "relaxed_in": "r²SCAN", "starting_structure": "a calculated one from the Materials Project"}, "values": {"band_gap_eV": 0.0}, "ground_state": {"method": "r²SCAN", "program": "dft", "energy_above_hull_meV_per_atom": 50, "band_gap_eV": 0.0, "band_gap_with_spin_orbit_eV": 0.0, "magnetic_order": "none"}, "notes_on_the_results": {"notes": ["The remaining notes are on the crystal's structure and ground state.", "The crystal lies 50 meV per atom above another structure of this formula, one from Alexandria in space group P6_3/mmc."]}, "run_times": {"this_property": ["HSE06 single point with band energies (4 atoms, 432 k-points, bands at 10 k-points): 55 s on 16 vCPUs (AMD EPYC)."]}}